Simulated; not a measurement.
{"series": "Si–Si + NH₃ → Si–NH₂ + H–Si, at the vacancy that O203 leaves in a stack of SiO₂ on Si(001) (model 3), and in stacks of the same bonding, by the channel's share of Ge", "what_changes": "the channel's share of Ge", "about": "These values are gathered from the members' own records, and the series may have further members that aren't given here. A pair of members is compared in the methods that have both. The methods disagree on it if two put it in opposite orders, each by more than any stated margin, and it's otherwise too close to tell if one is within that margin. Signs are counted likewise. A percentage is null where the mean size is within the margin. Agreement between methods doesn't show that they're right.", "quantities": [{"quantity": "the barrier from the start, in eV", "methods_and_checks": [{"for": ["0%: a vacancy of O, with Si"], "about": "Plane-wave PAW DFT, with waves that fade out about a cutoff of 510 eV and end at 561, the one k-point (¼, ¼, ¼) and 0.01 eV of Gaussian smearing. A learned potential proposed each route, and r²SCAN and HSE06 each relaxed its ends and its elastic band, unless a member's note says otherwise. The other hybrids are single points on HSE06's path, and the other functionals on r²SCAN's. Each member has its own lowest route, so the partner atoms can differ, as well as what the series changes. A route has a start and an end. Each is this route's own local minimum, with the reactants or the products side by side, and their lowest form can lie well under it. A site alone was relaxed once from the clean stack's structure, with no search for lower forms. Against 10 measured activation energies of H₂'s reaction with dangling bonds and of the H's loss, with zero-point terms, HSE06 was 0.35 eV off on average (16% of their size). That missed our marks, but beat predicting no change between like cases. The others' mean misses were: HISS 0.36 eV (17%), r²SCAN 0.39 eV (18%). At the Si and Ge of a channel, its barriers counted from H₂ in the gas were on average 0.33 eV too low (21%), and its energies to free an H atom 0.48 eV too high (18%). Some of the measured barriers count from H₂ dissolved in the oxide, which could move that first error by 0.1 eV (6%) either way. Those are all in Si, SiGe, SiC or SiO₂, and no other material's, passivant's or step's energy was checked. On SiO₂ on Si(001) (model 3): The disorder of so small a cell leaves a built-in field of about 0.5 V/nm in the film, in HSE06, which shifts its levels with depth."}, {"for": ["25%: a vacancy of O, with Si₀.₇₅Ge₀.₂₅"], "about": "Plane-wave PAW DFT, with waves that fade out about a cutoff of 510 eV and end at 561, the one k-point (¼, ¼, ¼) and 0.01 eV of Gaussian smearing. A learned potential proposed each route, and r²SCAN and HSE06 each relaxed its ends and its elastic band, unless a member's note says otherwise. The other hybrids are single points on HSE06's path, and the other functionals on r²SCAN's. Each member has its own lowest route, so the partner atoms can differ, as well as what the series changes. A route has a start and an end. Each is this route's own local minimum, with the reactants or the products side by side, and their lowest form can lie well under it. A site alone was relaxed once from the clean stack's structure, with no search for lower forms. Against 10 measured activation energies of H₂'s reaction with dangling bonds and of the H's loss, with zero-point terms, HSE06 was 0.35 eV off on average (16% of their size). That missed our marks, but beat predicting no change between like cases. The others' mean misses were: HISS 0.36 eV (17%), r²SCAN 0.39 eV (18%). At the Si and Ge of a channel, its barriers counted from H₂ in the gas were on average 0.33 eV too low (21%), and its energies to free an H atom 0.48 eV too high (18%). Some of the measured barriers count from H₂ dissolved in the oxide, which could move that first error by 0.1 eV (6%) either way. Those are all in Si, SiGe, SiC or SiO₂, and no other material's, passivant's or step's energy was checked. On SiO₂ on strained Si₀.₇₅Ge₀.₂₅(001): The disorder of so small a cell leaves a built-in field of about 0.5 V/nm in the film, in HSE06, which shifts its levels with depth. The alloy's order has two planes of pure Si and two of half Ge in turn, which a trend with depth will follow. The three planes beside interface 2 have no Ge."}], "members": [{"member": "0%: a vacancy of O, with Si", "note": "In HSE06 and r²SCAN the step between the relaxed ends differs from its name, as Si126–N209 also breaks and Si98–N209 also forms. In HSE06 an atom over 5 Å away moves by over 0.4 Å between the ends, so the energies may include a change in the stack itself.", "HSE06": 1.68, "HISS": 1.69, "r²SCAN": 1.65, "r²SCAN+rVV10": 1.64, "RPBE": 1.9}, {"member": "25%: a vacancy of O, with Si₀.₇₅Ge₀.₂₅", "note": "In HSE06 and r²SCAN the step between the relaxed ends differs from its name, as Si123–N209 also forms and Si98–N209 is bonded at both ends.", "HSE06": 1.13, "HISS": 1.15, "r²SCAN": 1.2, "r²SCAN+rVV10": 1.22, "RPBE": 1.3}], "agreement": {"margin": 0.05, "all methods": {"on_each_member's_sign": {"agree": 2, "disagree": 0}, "on_each_pair's_order": {"agree": 1, "disagree": 0}}, "HISS against HSE06": {"on_each_member's_sign": {"agree": 2, "disagree": 0}, "on_each_pair's_order": {"agree": 1, "disagree": 0}, "mean_difference": 0.015, "mean_absolute_difference_as_percent_of_the_mean_size": 1.1, "mean_absolute_difference_in_changes_between_members_as_percent_of_their_mean_size": 1.8}, "r²SCAN against HSE06": {"on_each_member's_sign": {"agree": 2, "disagree": 0}, "on_each_pair's_order": {"agree": 1, "disagree": 0}, "mean_difference": 0.02, "mean_absolute_difference_as_percent_of_the_mean_size": 3.6, "mean_absolute_difference_in_changes_between_members_as_percent_of_their_mean_size": 18.2}, "r²SCAN+rVV10 against HSE06": {"on_each_member's_sign": {"agree": 2, "disagree": 0}, "on_each_pair's_order": {"agree": 1, "disagree": 0}, "mean_difference": 0.025, "mean_absolute_difference_as_percent_of_the_mean_size": 4.6, "mean_absolute_difference_in_changes_between_members_as_percent_of_their_mean_size": 23.6}, "RPBE against HSE06": {"on_each_member's_sign": {"agree": 2, "disagree": 0}, "on_each_pair's_order": {"agree": 1, "disagree": 0}, "mean_difference": 0.195, "mean_absolute_difference_as_percent_of_the_mean_size": 13.9, "mean_absolute_difference_in_changes_between_members_as_percent_of_their_mean_size": 9.1}}}, {"quantity": "the reverse barrier, in eV", "methods_and_checks": [{"for": ["0%: a vacancy of O, with Si"], "about": "Plane-wave PAW DFT, with waves that fade out about a cutoff of 510 eV and end at 561, the one k-point (¼, ¼, ¼) and 0.01 eV of Gaussian smearing. A learned potential proposed each route, and r²SCAN and HSE06 each relaxed its ends and its elastic band, unless a member's note says otherwise. The other hybrids are single points on HSE06's path, and the other functionals on r²SCAN's. Each member has its own lowest route, so the partner atoms can differ, as well as what the series changes. A route has a start and an end. Each is this route's own local minimum, with the reactants or the products side by side, and their lowest form can lie well under it. A site alone was relaxed once from the clean stack's structure, with no search for lower forms. Against 10 measured activation energies of H₂'s reaction with dangling bonds and of the H's loss, with zero-point terms, HSE06 was 0.35 eV off on average (16% of their size). That missed our marks, but beat predicting no change between like cases. The others' mean misses were: HISS 0.36 eV (17%), r²SCAN 0.39 eV (18%). At the Si and Ge of a channel, its barriers counted from H₂ in the gas were on average 0.33 eV too low (21%), and its energies to free an H atom 0.48 eV too high (18%). Some of the measured barriers count from H₂ dissolved in the oxide, which could move that first error by 0.1 eV (6%) either way. Those are all in Si, SiGe, SiC or SiO₂, and no other material's, passivant's or step's energy was checked. On SiO₂ on Si(001) (model 3): The disorder of so small a cell leaves a built-in field of about 0.5 V/nm in the film, in HSE06, which shifts its levels with depth."}, {"for": ["25%: a vacancy of O, with Si₀.₇₅Ge₀.₂₅"], "about": "Plane-wave PAW DFT, with waves that fade out about a cutoff of 510 eV and end at 561, the one k-point (¼, ¼, ¼) and 0.01 eV of Gaussian smearing. A learned potential proposed each route, and r²SCAN and HSE06 each relaxed its ends and its elastic band, unless a member's note says otherwise. The other hybrids are single points on HSE06's path, and the other functionals on r²SCAN's. Each member has its own lowest route, so the partner atoms can differ, as well as what the series changes. A route has a start and an end. Each is this route's own local minimum, with the reactants or the products side by side, and their lowest form can lie well under it. A site alone was relaxed once from the clean stack's structure, with no search for lower forms. Against 10 measured activation energies of H₂'s reaction with dangling bonds and of the H's loss, with zero-point terms, HSE06 was 0.35 eV off on average (16% of their size). That missed our marks, but beat predicting no change between like cases. The others' mean misses were: HISS 0.36 eV (17%), r²SCAN 0.39 eV (18%). At the Si and Ge of a channel, its barriers counted from H₂ in the gas were on average 0.33 eV too low (21%), and its energies to free an H atom 0.48 eV too high (18%). Some of the measured barriers count from H₂ dissolved in the oxide, which could move that first error by 0.1 eV (6%) either way. Those are all in Si, SiGe, SiC or SiO₂, and no other material's, passivant's or step's energy was checked. On SiO₂ on strained Si₀.₇₅Ge₀.₂₅(001): The disorder of so small a cell leaves a built-in field of about 0.5 V/nm in the film, in HSE06, which shifts its levels with depth. The alloy's order has two planes of pure Si and two of half Ge in turn, which a trend with depth will follow. The three planes beside interface 2 have no Ge."}], "members": [{"member": "0%: a vacancy of O, with Si", "note": "In HSE06 and r²SCAN the step between the relaxed ends differs from its name, as Si126–N209 also breaks and Si98–N209 also forms. In HSE06 an atom over 5 Å away moves by over 0.4 Å between the ends, so the energies may include a change in the stack itself.", "HSE06": 2.02, "HISS": 2.16, "r²SCAN": 2.01, "r²SCAN+rVV10": 1.99, "RPBE": 1.93}, {"member": "25%: a vacancy of O, with Si₀.₇₅Ge₀.₂₅", "note": "In HSE06 and r²SCAN the step between the relaxed ends differs from its name, as Si123–N209 also forms and Si98–N209 is bonded at both ends.", "HSE06": 1.98, "HISS": 2.13, "r²SCAN": 2.04, "r²SCAN+rVV10": 2.04, "RPBE": 1.92}], "agreement": {"margin": 0.05, "all methods": {"on_each_member's_sign": {"agree": 2, "disagree": 0}, "on_each_pair's_order": {"agree": 0, "disagree": 0, "too_close_to_tell": 1}}, "HISS against HSE06": {"on_each_member's_sign": {"agree": 2, "disagree": 0}, "on_each_pair's_order": {"agree": 0, "disagree": 0, "too_close_to_tell": 1}, "mean_difference": 0.145, "mean_absolute_difference_as_percent_of_the_mean_size": 7.3, "mean_absolute_difference_in_changes_between_members_as_percent_of_their_mean_size": null}, "r²SCAN against HSE06": {"on_each_member's_sign": {"agree": 2, "disagree": 0}, "on_each_pair's_order": {"agree": 0, "disagree": 0, "too_close_to_tell": 1}, "mean_difference": 0.025, "mean_absolute_difference_as_percent_of_the_mean_size": 1.8, "mean_absolute_difference_in_changes_between_members_as_percent_of_their_mean_size": null}, "r²SCAN+rVV10 against HSE06": {"on_each_member's_sign": {"agree": 2, "disagree": 0}, "on_each_pair's_order": {"agree": 0, "disagree": 0, "too_close_to_tell": 1}, "mean_difference": 0.015, "mean_absolute_difference_as_percent_of_the_mean_size": 2.3, "mean_absolute_difference_in_changes_between_members_as_percent_of_their_mean_size": null}, "RPBE against HSE06": {"on_each_member's_sign": {"agree": 2, "disagree": 0}, "on_each_pair's_order": {"agree": 0, "disagree": 0, "too_close_to_tell": 1}, "mean_difference": -0.075, "mean_absolute_difference_as_percent_of_the_mean_size": 3.8, "mean_absolute_difference_in_changes_between_members_as_percent_of_their_mean_size": null}}}, {"quantity": "the reaction energy, in eV", "methods_and_checks": [{"for": ["0%: a vacancy of O, with Si"], "about": "Plane-wave PAW DFT, with waves that fade out about a cutoff of 510 eV and end at 561, the one k-point (¼, ¼, ¼) and 0.01 eV of Gaussian smearing. A learned potential proposed each route, and r²SCAN and HSE06 each relaxed its ends and its elastic band, unless a member's note says otherwise. The other hybrids are single points on HSE06's path, and the other functionals on r²SCAN's. Each member has its own lowest route, so the partner atoms can differ, as well as what the series changes. A route has a start and an end. Each is this route's own local minimum, with the reactants or the products side by side, and their lowest form can lie well under it. A site alone was relaxed once from the clean stack's structure, with no search for lower forms. Against 10 measured activation energies of H₂'s reaction with dangling bonds and of the H's loss, with zero-point terms, HSE06 was 0.35 eV off on average (16% of their size). That missed our marks, but beat predicting no change between like cases. The others' mean misses were: HISS 0.36 eV (17%), r²SCAN 0.39 eV (18%). At the Si and Ge of a channel, its barriers counted from H₂ in the gas were on average 0.33 eV too low (21%), and its energies to free an H atom 0.48 eV too high (18%). Some of the measured barriers count from H₂ dissolved in the oxide, which could move that first error by 0.1 eV (6%) either way. Those are all in Si, SiGe, SiC or SiO₂, and no other material's, passivant's or step's energy was checked. On SiO₂ on Si(001) (model 3): The disorder of so small a cell leaves a built-in field of about 0.5 V/nm in the film, in HSE06, which shifts its levels with depth."}, {"for": ["25%: a vacancy of O, with Si₀.₇₅Ge₀.₂₅"], "about": "Plane-wave PAW DFT, with waves that fade out about a cutoff of 510 eV and end at 561, the one k-point (¼, ¼, ¼) and 0.01 eV of Gaussian smearing. A learned potential proposed each route, and r²SCAN and HSE06 each relaxed its ends and its elastic band, unless a member's note says otherwise. The other hybrids are single points on HSE06's path, and the other functionals on r²SCAN's. Each member has its own lowest route, so the partner atoms can differ, as well as what the series changes. A route has a start and an end. Each is this route's own local minimum, with the reactants or the products side by side, and their lowest form can lie well under it. A site alone was relaxed once from the clean stack's structure, with no search for lower forms. Against 10 measured activation energies of H₂'s reaction with dangling bonds and of the H's loss, with zero-point terms, HSE06 was 0.35 eV off on average (16% of their size). That missed our marks, but beat predicting no change between like cases. The others' mean misses were: HISS 0.36 eV (17%), r²SCAN 0.39 eV (18%). At the Si and Ge of a channel, its barriers counted from H₂ in the gas were on average 0.33 eV too low (21%), and its energies to free an H atom 0.48 eV too high (18%). Some of the measured barriers count from H₂ dissolved in the oxide, which could move that first error by 0.1 eV (6%) either way. Those are all in Si, SiGe, SiC or SiO₂, and no other material's, passivant's or step's energy was checked. On SiO₂ on strained Si₀.₇₅Ge₀.₂₅(001): The disorder of so small a cell leaves a built-in field of about 0.5 V/nm in the film, in HSE06, which shifts its levels with depth. The alloy's order has two planes of pure Si and two of half Ge in turn, which a trend with depth will follow. The three planes beside interface 2 have no Ge."}], "members": [{"member": "0%: a vacancy of O, with Si", "note": "In HSE06 and r²SCAN the step between the relaxed ends differs from its name, as Si126–N209 also breaks and Si98–N209 also forms. In HSE06 an atom over 5 Å away moves by over 0.4 Å between the ends, so the energies may include a change in the stack itself.", "HSE06": -0.34, "HISS": -0.47, "r²SCAN": -0.36, "r²SCAN+rVV10": -0.35, "RPBE": -0.03}, {"member": "25%: a vacancy of O, with Si₀.₇₅Ge₀.₂₅", "note": "In HSE06 and r²SCAN the step between the relaxed ends differs from its name, as Si123–N209 also forms and Si98–N209 is bonded at both ends.", "HSE06": -0.86, "HISS": -0.98, "r²SCAN": -0.84, "r²SCAN+rVV10": -0.81, "RPBE": -0.62}], "agreement": {"margin": 0.05, "all methods": {"on_each_member's_sign": {"agree": 1, "disagree": 0, "too_close_to_tell": 1}, "on_each_pair's_order": {"agree": 1, "disagree": 0}}, "HISS against HSE06": {"on_each_member's_sign": {"agree": 2, "disagree": 0}, "on_each_pair's_order": {"agree": 1, "disagree": 0}, "mean_difference": -0.125, "mean_absolute_difference_as_percent_of_the_mean_size": 20.8, "mean_absolute_difference_in_changes_between_members_as_percent_of_their_mean_size": 1.9}, "r²SCAN against HSE06": {"on_each_member's_sign": {"agree": 2, "disagree": 0}, "on_each_pair's_order": {"agree": 1, "disagree": 0}, "mean_difference": 0.0, "mean_absolute_difference_as_percent_of_the_mean_size": 3.3, "mean_absolute_difference_in_changes_between_members_as_percent_of_their_mean_size": 7.7}, "r²SCAN+rVV10 against HSE06": {"on_each_member's_sign": {"agree": 2, "disagree": 0}, "on_each_pair's_order": {"agree": 1, "disagree": 0}, "mean_difference": 0.02, "mean_absolute_difference_as_percent_of_the_mean_size": 5.0, "mean_absolute_difference_in_changes_between_members_as_percent_of_their_mean_size": 11.5}, "RPBE against HSE06": {"on_each_member's_sign": {"agree": 1, "disagree": 0, "too_close_to_tell": 1}, "on_each_pair's_order": {"agree": 1, "disagree": 0}, "mean_difference": 0.275, "mean_absolute_difference_as_percent_of_the_mean_size": 45.8, "mean_absolute_difference_in_changes_between_members_as_percent_of_their_mean_size": 13.5}}}]}